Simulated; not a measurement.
{"formula": "Mo5Rh6Pd", "space_group": "Immm", "property": "orbital make-up of the electronic states", "method": {"name": "r²SCAN, with Löwdin's projections of the states", "program": "our DFT code", "known_error": "In our tests on 61 crystals, our DFT code and VASP agreed within 0.05 eV on a centre and 1 point on a share nine times in ten, but another choice of orbitals often changes a share by 10 to 60% of itself, and typically moves a centre by 0.1 eV, or by 0.3 for an early metal's d and 0.7 for a metal's p."}, "notes": ["Our DFT code projects the states on free atoms' orbitals, made orthogonal by Löwdin's method, and our own script averages over energy, so counts and shares are approximate.", "A shell's centre is the mean energy of the middle 80% of its filled states, over all its element's atoms, and its marks are the means around their 10% and 90% points. Its count includes its share of the bonds, so a formally empty shell has one too.", "Energies are from the Fermi level, and states are counted down to −12 eV, or −17 for Mo 4d. A shell may have gaps between its marks, so its centre is a mean and needn't be a level. Weight in a distant band can pull a mark far out, and the centre too.", "Densities of states are of both spins, and are converged to about 5%, except beside narrow peaks and in dips. Those at the Fermi level are averaged over about 0.1 eV, so beside a steep edge they take in its tail.", "The rest of the states lies in shells that aren't named, such as most elements' outer s, or in no orbital, as between the atoms. Most metals' empty p shells aren't projected on, so their neighbours' counts and shares take in part of that weight."], "structure": {"cell": {"a": 3.872, "b": 7.737, "c": 11.576}, "sites": [["Mo", "2a", 0, 0, 0], ["Mo", "4i", 0, 0, 0.3287], ["Mo", "4j", 0.5, 0, 0.1655], ["Rh", "4h", 0, 0.2539, 0.5], ["Rh", "8l", 0, 0.2491, 0.1679], ["Pd", "2d", 0.5, 0, 0.5]], "relaxed_in": "r²SCAN", "starting_structure": "a calculated one from the Alexandria database"}, "values": {"filled_shells": {"Mo 4d": {"electrons_per_atom": 5.1, "centre_eV": -2.95, "lower_mark_eV": -5.4, "upper_mark_eV": -0.7}, "Rh 4d": {"electrons_per_atom": 8.2, "centre_eV": -3.21, "lower_mark_eV": -5.3, "upper_mark_eV": -1.1}, "Pd 4d": {"electrons_per_atom": 9.1, "centre_eV": -3.63, "lower_mark_eV": -5.4, "upper_mark_eV": -1.3}}, "states_at_the_fermi_level_per_eV_per_atom": 0.6, "mean_states_per_eV_per_atom_in_ranges_from_the_fermi_level": {"−1.5 to 0 eV": 0.96, "−0.3 to 0 eV": 0.61, "0 to 0.3 eV": 0.78, "0 to 1.5 eV": 0.94}, "shares_at_the_fermi_level_percent": {"Mo 4d": 48, "Rh 4d": 36, "Pd 4d": 6, "the rest": 10}, "states_at_the_fermi_level_per_eV_per_atom_of_its_element": {"Mo 4d": 0.69, "Rh 4d": 0.43, "Pd 4d": 0.44}}, "ground_state": {"method": "r²SCAN", "program": "our DFT code", "energy_above_hull_meV_per_atom": 48, "magnetic_order": "none"}, "notes_on_the_results": {"notes": ["Within 1.5 eV of the Fermi level the density of states, per eV and atom and averaged over about 0.1 eV, is highest (1.35) at the lower end of that range. Within 1.5 eV of the Fermi level it is lowest (0.58) at −0.10 eV."]}, "run_times": {"this_property": ["Our DFT code, r²SCAN single point with density of states (12 atoms, 10×10×10 k-mesh, 19×19×19 k-mesh for the density of states): 86 s on 16 vCPUs (AMD EPYC)."]}}